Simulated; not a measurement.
{"formula": "Y3Ga5O12", "space_group": "Ia-3d", "property": "point defect", "of": {"defect": "O vacancy"}, "method": {"name": "r²SCAN supercell at one k-point, searched from several starting structures in PBEsol, corrected for its size, and set against HSE06's band edges", "program": "VASP 6.6.1, with our DFT code for the band edges and the permittivity, and pydefect 0.10.1 for the correction", "known_error": "Seven anion vacancies' levels were 0.6 eV from measured ones on average; formation energies were 0.5 eV off for Schottky and Frenkel pairs, nearly all in halides, and a like calculation of neutral oxygen vacancies was 0.8 eV off."}, "notes": ["Charges from +2 to 0 were calculated, in a supercell of 80 atoms whose images lie 10.6 Å apart. There, at one mean-value k-point, away from Γ, VASP relaxed seven defect structures with PBEsol, and then, with r²SCAN, the best at each charge that the defect held. A relaxation stops, often at its first step in the second functional, once it is predicted to gain under 4 meV more in the first or 8 meV in the second, and that gain is counted. One that runs out of steps may have up to 50 meV left. The size correction (after Kumagai and Oba) uses a static permittivity of 12.5.", "The remaining notes are on the crystal's structure and ground state.", "The gap in r²SCAN is typically 20 to 30% too narrow, by our tests."], "caution": "Some of these results are doubtful; see the notes after them.", "structure": {"cell": {"a": 12.282}, "sites": [["Y", "24c", 0.125, 0, 0.25], ["Ga", "16a", 0, 0, 0], ["Ga", "24d", 0.375, 0, 0.25], ["O", "96h", 0.0276, 0.0552, 0.6499]], "relaxed_in": "r²SCAN", "starting_structure": "a measured one from the Crystallography Open Database"}, "values": {"host_band_gap_eV": 5.35, "stable_charges": [2, 1, 0], "further_charges_may_be_stable": true, "transition_levels": [{"charges": "+2/+1", "above_valence_band_eV": 2.8, "below_conduction_band_eV": 2.55}, {"charges": "+1/0", "above_valence_band_eV": 3.02, "below_conduction_band_eV": 2.33}], "formation_energy_with_fermi_level_at_valence_band_top_eV": {"+2": -4.53, "+1": -1.73, "0": 1.29}, "formation_energy_with_fermi_level_in_mid_gap_eV": 0.82, "growth_for_these_energies": {"favours_the_defect": "most", "chemical_potentials_from_elements_at_0_K_eV": {"O": -3.65}, "in_equilibrium_with": ["elemental Ga", "solid Y₃GaO₆ from the Materials Project"]}, "opposite_growth": {"chemical_potentials_from_elements_at_0_K_eV": {"O": -1.1}, "in_equilibrium_with": ["O₂ gas at 1000 K and 1 bar"], "adds_to_formation_energy_eV": 2.55}, "unpaired_electrons": {"+2": 0, "+1": 1, "0": 0}, "capture_of_a_carrier": {"charge_before": 1, "captures": "hole", "zero_phonon_line_eV": 2.8, "relaxation_energy_eV": 1.39, "mean_phonon_energy_meV": 43, "huang_rhys_factor": 32.3, "classical_barrier_to_nonradiative_capture_eV": 0.35, "emission_peak_if_radiative_eV": 1.4, "emission_width_at_300_K_eV": 0.7}}, "ground_state": {"method": "r²SCAN", "program": "our DFT code", "energy_above_hull_meV_per_atom": 0, "magnetic_order": "none"}, "notes_on_the_results": {"notes": ["Aligned by the mean electrostatic potential, HSE06's valence-band top lies 0.77 eV below r²SCAN's, and its conduction-band bottom 0.32 eV above r²SCAN's, whose gap is 4.25 eV with the supercell's settings. Unless it is said below, a deep level stays put while those edges move, so its depth changes by that edge's shift.", "At a charge of +2, its 2 nearest Ga (at first 1.84 to 1.99 Å away) move by 0.2 to 0.5 Å outwards. At a charge of +1, with one unpaired electron and 38% of the atoms' spin on one Ga, its 2 nearest Ga (at first 1.84 to 1.99 Å away) move by up to 0.2 Å outwards and 0.1 Å inwards. At a charge of 0, its 2 nearest Ga (at first 1.84 to 1.99 Å away) move by up to 0.3 Å inwards.", "At a charge of +1 the defect can capture a hole from the valence-band top, which frees 2.80 eV. The atoms then move, by 5.5 amu^½ Å in mass-weighted distance, and give 1.39 eV to phonons, so the emission peaks at 1.40 eV. Of that relaxation, 0.35 eV is the correction for the cell's size, mostly for the ions' polarisation beyond it. The motion and its forces are only those within the cell. By the forces that set off that motion, the phonons' mean energy is 43 meV, and so the Huang–Rhys factor is 32. That makes the band 0.58 eV wide at half its height in the cold, and 0.70 eV at 300 K. The two states' parabolas cross 0.35 eV up, which is the classical barrier to capture without light. Any error in HSE06's gap passes into these energies. Stiff modes rule the phonons' mean energy, so the Huang–Rhys factor is a lower bound. The hole is taken from its band's edge, though by this method it first traps itself in this crystal, by 0.60 eV, which would lower the zero-phonon line by as much. In our tests in GaN, this method's emission peaks were 0.15 to 0.9 eV too low.", "No run was made at a negative charge, since the search stops where PBEsol shows no level of the defect's own for more electrons, so such a state isn't ruled out.", "O₂ is taken as no richer than at 1000 K and 1 bar, and all else is at 0 K. With the Fermi level less than 2.27 eV above the valence-band top its energy is below zero, so it would form until it had pushed the Fermi level back.", "The charge +1 is stable by only 0.11 eV, which is within this method's error, so it may not be stable at all. HSE06 often makes so wide a gap too narrow, by a few tenths of an eV or, in the widest, by over 2 eV, so levels may lie further from one edge or both than is given, and one just inside the true gap may be missed. The edges' error also passes into the formation energies of charged states, and of those with a shallow or localised carrier."]}, "run_times": {"this_property": ["Our DFT code, r²SCAN single point (80 atoms, 3×3×3 k-mesh): 10 s on 16 vCPUs (AMD EPYC).", "Our DFT code, HSE06 single point (80 atoms, 2×2×2 k-mesh): 2.6 min on 32 vCPUs (AMD EPYC).", "Our DFT code, r²SCAN single point with band energies (80 atoms, 3×3×3 k-mesh, bands at 4 k-points): 16 s on 16 vCPUs (AMD EPYC).", "Our DFT code, r²SCAN DFPT Γ-point phonons, permittivity and Born charges with their ground state (80 atoms, 3×3×3 k-mesh, further k-points of its own for the field's response): 7.0 min on 16 vCPUs (AMD EPYC).", "pydefect, finite-size charge corrections, 8 runs: 2 to 3 s each on 4 vCPUs (AMD EPYC), summing to 19 s.", "Its runs, timed or not, include those on the perfect crystal, and any on an element, but not those behind its hull of competing phases."]}}